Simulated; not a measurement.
{"formula": "BaSr3Al8", "space_group": "R3m", "property": "plasma frequency and Fermi velocity", "method": {"name": "r²SCAN", "program": "The DFT code and BoltzTraP2 26.3.1", "known_error": "In our tests on 28 metals, its plasma frequencies missed the measured ones by 13% in the median and were mostly too high, most of all in the magnets Fe and FeSn, at 1.7 and 2.6 times the measured."}, "notes": ["BoltzTraP2 interpolated the bands from 512 irreducible k-points. The sums over the Fermi surface are at 300 K, without spin–orbit coupling. The plasma frequency is Drude's, unscreened. All electrons are taken to have one mean free path λ, which isn't calculated. Correlations that make electrons heavier are left out."], "values": {"plasma_frequency_eV": 4.75, "rms_fermi_velocity_1e5_m_per_s": 6.63, "resistivity_times_mean_free_path_1e-16_ohm_m2": 14.9, "lowest_plasma_frequency_eV": 4.49, "highest_plasma_frequency_eV": 4.88, "resistivity_times_mean_free_path_along_best_axis_1e-16_ohm_m2": 14.2, "resistivity_times_mean_free_path_along_worst_axis_1e-16_ohm_m2": 16.5}, "structure": {"cell": {"a": 5.887, "c": 28.841}, "sites": [["Ba", "3a", 0, 0, 0], ["Sr", "3a", 0, 0, 0.125], ["Sr", "3a", 0, 0, 0.5003], ["Sr", "3a", 0, 0, 0.6252], ["Al", "3a", 0, 0, 0.3129], ["Al", "3a", 0, 0, 0.8122], ["Al", "9b", 0.1664, 0.8336, 0.3972], ["Al", "9b", 0.1668, 0.8332, 0.8947]], "relaxed_in": "r²SCAN", "starting_structure": "a calculated one from the Alexandria database"}, "ground_state": {"method": "r²SCAN", "program": "dft", "energy_above_hull_meV_per_atom": 37, "magnetic_order": "none"}, "notes_on_the_results": {"notes": ["The plasma frequency is 4.88 eV in the ab plane and 4.49 along c, with a root mean square of 4.75. On their own k-mesh, these sums have 0.47 states per eV and atom at the Fermi level.", "The resistivity times λ is 14.2 × 10⁻¹⁶ Ω m² in the ab plane and 16.5 along c, with a harmonic mean of 14.9."]}, "run_times": {"this_property": ["r²SCAN single point with band energies (12 atoms, 196 k-points, bands at 35 k-points): 22 s on 4 vCPUs (AMD EPYC).", "r²SCAN single point with band energies, 6 runs (12 atoms, 196 k-points): from 14 s (bands at 213 k-points) to 24 s (bands at 512 k-points) on 16 vCPUs (AMD EPYC), summing to 2.0 min.", "BoltzTraP2, band interpolation and Boltzmann transport, 4 runs (12 atoms, 7 bands): from 5 s (35 irreducible k-points) to 7 s (512 irreducible k-points) on 4 vCPUs (AMD EPYC), summing to 23 s.", "Together these used 35 vCPU-minutes."]}}